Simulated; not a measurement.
{"formula": "LaGd2Mg3Ir2Pt", "space_group": "Amm2", "property": "relaxed structure and formation energy", "method": {"name": "r²SCAN", "program": "our DFT code", "known_error": "On alloys and other crystals with few anions or none in our tests, it missed measured formation enthalpies by 0.05 eV per atom and volumes by 1.5% on average. Its competing phases and elements may have used any of our builds. Put on one zero, their energies agreed within 0.13 meV per atom in nine of ten, but about one magnetic run in fifty ended in another state."}, "notes": ["A learned potential took the relaxation's first steps, and DFT finished it. No distortion of lower symmetry was looked for, except any that an order of spins or orbitals brings, so the crystal may be unstable against one.", "The values with spin–orbit coupling rest on a further run, with no atom moved and the spins started along c. All the others leave it out. In our tests on six compounds, our DFT code and VASP differed by 0.01 eV per atom on average in the coupling's effect on the formation energy.", "The hull is built from a list of measured and predicted phases of these elements, in the same method. Most of those were relaxed by a learned potential and then loosely by DFT, which in a few left the potential's cell as it was.", "In our tests the cohesive energies of 22 transition metals missed by 0.4 eV per atom on average, and a compound carries its elements' errors in proportion.", "The states at the Fermi level are averaged over about 0.1 eV.", "A label such as Mg1 counts that element's sites, in the structure's order.", "Our list of phases has no other structure of this formula, so none was compared.", "r²SCAN can choose the wrong magnetic order in a metal."], "values": {"formation_energy_eV_per_atom": -0.768, "energy_above_hull_meV_per_atom": 0, "cohesive_energy_eV_per_atom": 4.88, "band_gap_eV": 0.0, "states_at_fermi_level_per_eV_per_atom": 0.54, "unenhanced_sommerfeld_coefficient_mJ_per_K2_per_mol_of_atoms": 1.26, "density_g_per_cm3": 9.48, "volume_Å3_per_atom": 21.52, "magnetic_order": "antiferromagnetic", "kind_of_order_is_decided_in_this_method": true, "net_moment_μB_per_formula_unit": 0.0, "formation_energy_with_spin_orbit_eV_per_atom": -0.748, "band_gap_with_spin_orbit_eV": 0.0, "states_at_fermi_level_with_spin_orbit_per_eV_per_atom": 0.54, "dimensions_of_bonding": 3, "is_polar": true, "nearest_neighbours_Å": {"Mg–Pt": 2.67, "Mg–Ir": 2.8, "Gd–Ir": 2.99, "La–Ir": 3.02}, "neighbours": {"La": "4 Ir at 3.02 Å, 1 Pt at 3.19 Å, 6 Mg (2 at 3.25 and 4 at 3.43 Å) and 4 Gd (2 at 3.83 and 2 at 3.85 Å)", "Gd": "4 Ir (2 at 2.99 and 2 at 3.04 Å), 1 Pt at 3.04 Å, 6 Mg (2 at 3.24 and 4 at 3.35 Å) and 2 La at 3.83 and 3.85 Å", "Mg1": "2 Pt at 2.67 Å, 2 Ir at 2.92 Å, 2 Mg at 3.09 Å, 2 La at 3.25 Å and 4 Gd at 3.35 Å", "Mg2": "2 Pt at 2.74 Å, 2 Ir at 2.80 and 2.89 Å, 2 Mg at 3.09 and 3.15 Å, 4 Gd (2 at 3.24 and 2 at 3.35 Å) and 2 La at 3.43 Å", "Ir": "3 Mg (1 at 2.80, 1 at 2.89 and 1 at 2.92 Å), 4 Gd (2 at 2.99 and 2 at 3.04 Å) and 2 La at 3.02 Å", "Pt": "6 Mg (2 at 2.67 and 4 at 2.74 Å), 2 Gd at 3.04 Å and 1 La at 3.19 Å"}, "shortest_distances_of_other_pairs_Å": {"Gd–Gd": 3.88}, "lowest_mixture_of_other_formulas": [{"formula": "Gd3Mg3Ir2Pt", "space_group": "P-62m", "share_of_atoms": 0.667, "formation_energy_eV_per_atom": -0.773, "structure_is_from": "OQMD"}, {"formula": "LaMgIr", "space_group": "Pnma", "share_of_atoms": 0.222, "formation_energy_eV_per_atom": -0.655, "structure_is_from": "Alexandria"}, {"formula": "LaMgPt", "space_group": "P-62m", "share_of_atoms": 0.111, "formation_energy_eV_per_atom": -0.959, "structure_is_by_analogy": true}], "energy_above_that_mixture_meV_per_atom": -1}, "structure": {"cell": {"a": 4.076, "b": 12.758, "c": 7.45}, "sites": [["La", "2a", 0, 0, 0], ["Gd", "4d", 0, 0.2078, 0.371], ["Mg", "2b", 0.5, 0, 0.3394], ["Mg", "4e", 0.5, 0.1233, 0.6967], ["Ir", "4e", 0.5, 0.1692, 0.0764], ["Pt", "2a", 0, 0, 0.5713]], "relaxed_in": "r²SCAN", "before_relaxation": {"source": "a calculated one from the Open Quantum Materials Database", "space_group": "Amm2", "cell": {"a": 4.082, "b": 12.817, "c": 7.462}, "sites": [["La", "2a", 0, 0, 0], ["Gd", "4d", 0, 0.2064, 0.3755], ["Mg", "2b", 0.5, 0, 0.34], ["Mg", "4e", 0.5, 0.1245, 0.701], ["Ir", "4e", 0.5, 0.169, 0.0808], ["Pt", "2a", 0, 0, 0.5746]]}}, "notes_on_the_results": {"notes": ["The formation energy is relative to double hcp La, ferromagnetic hcp Gd, hcp Mg, fcc Ir and fcc Pt."]}, "run_times": {"relaxation_and_ground_state": ["The learned potential PET-OMat, first guess at the structure, which DFT may not use (9 atoms): 6 s on 4 vCPUs (AMD EPYC).", "Our DFT code, r²SCAN single point, 4 runs (9 atoms, spin-polarised): from 12 s (54 k-points) to 22 s (250 k-points, light settings) on 4 vCPUs (AMD EPYC), summing to 64 s.", "Our DFT code, r²SCAN single point, 10 runs (spin-polarised): from 8 s (9 atoms, 180 k-points, light settings) to 33 s (18 atoms, 240 k-points) on 16 vCPUs (AMD EPYC), summing to 2.6 min.", "Our DFT code, r²SCAN relaxation (9 atoms, 180 k-points, spin-polarised, 5 steps): 15 s on 16 vCPUs (AMD EPYC).", "Our DFT code, r²SCAN single point with band energies (18 atoms, 240 k-points, bands at 102 k-points, spin-polarised): 80 s on 16 vCPUs (AMD EPYC).", "Our DFT code, r²SCAN single point with density of states (18 atoms, 48 k-points, 384-point k-mesh for the density of states, spin-polarised): 25 s on 16 vCPUs (AMD EPYC).", "Our DFT code, r²SCAN+SOC single point with density of states (18 atoms, 48 k-points, 384-point k-mesh for the density of states): 60 s on 16 vCPUs (AMD EPYC).", "Together these used 94 vCPU-minutes."]}}